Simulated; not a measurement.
{"formula": "MgCrTeO6", "space_group": "P-31c", "property": "Bader charges", "method": {"name": "r²SCAN, with Bader's analysis of the density", "program": "our DFT code", "known_error": "In our tests on over 100 crystals, our DFT code's and VASP's mean charges of an element differed by 0.01 e in the median, and by about 0.3 e at most, in perchlorates, where our DFT code's match a calculation with all the electrons."}, "notes": ["A Bader charge is not an oxidation state: in a salt it's usually smaller, and in an alloy it also counts how the atoms share the space.", "Our own script averages the atoms' charges, and gives any maximum of the density on a bond between two like atoms of a non-metal or metalloid to those atoms.", "Electrons between the atoms, as in an electride, count as an atom's unless the density has a maximum there.", "The values leave out spin–orbit coupling.", "The remaining notes are on the crystal's structure and ground state.", "Without a U, r²SCAN can turn an insulating oxide or halide with moments into a metal.", "r²SCAN can give a metal moments that are too large, or that the real one lacks, and can choose the wrong order."], "caution": "The crystal's structure or ground state is in some doubt; see the notes after the results.", "values": {"mean_charges_e": {"Mg": 1.75, "Cr": 2.09, "Te": 3.42, "O": -1.21}, "mean_basin_volumes_Å3": {"Mg": 4.4, "Cr": 7.3, "Te": 8.5, "O": 11.9}}, "structure": {"cell": {"a": 4.997, "c": 8.478}, "sites": [["Mg", "2c", "1/3", "2/3", 0.25], ["Cr", "2b", 0, 0, 0], ["Te", "2d", "2/3", "1/3", 0.25], ["O", "12i", 0.0172, 0.3364, 0.6255]], "relaxed_in": "r²SCAN", "starting_structure": "a calculated one from the Alexandria database"}, "ground_state": {"method": "r²SCAN", "program": "our DFT code", "energy_above_hull_meV_per_atom": 162, "magnetic_order": "ferromagnetic"}, "notes_on_the_results": {"notes": ["The remaining notes are on the crystal's structure and ground state.", "The Cr ions lie on a symmetry axis and, by a rough count from the net moment, may have their d level partly filled. Uniform strains that split it led to no clearly lower state, but no run started from a Jahn–Teller distortion that alternates from ion to ion. So r²SCAN could have missed a gap that needs such a distortion, or an order of the orbitals or charges."]}, "run_times": {"this_property": ["Our DFT code, r²SCAN single point with Bader charges (18 atoms, 768 k-points, spin-polarised): 36 s on 16 vCPUs (AMD EPYC)."]}}